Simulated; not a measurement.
{"formula": "AcHI", "space_group": "R-3m", "property": "Bader charges", "method": {"name": "r²SCAN+rVV10, with Bader's analysis of the density", "program": "our DFT code", "known_error": "In our tests on over 100 crystals, our DFT code's and VASP's mean charges of an element differed by 0.01 e in the median, and by about 0.3 e at most, in perchlorates, where our DFT code's match a calculation with all the electrons."}, "notes": ["A Bader charge is not an oxidation state: in a salt it's usually smaller, and in an alloy it also counts how the atoms share the space.", "Our own script averages the atoms' charges, and gives any maximum of the density on a bond between two like atoms of a non-metal or metalloid to those atoms.", "Electrons between the atoms, as in an electride, count as an atom's unless the density has a maximum there.", "The values leave out spin–orbit coupling."], "structure": {"cell": {"a": 4.358, "c": 32.766}, "sites": [["Ac", "6c", 0, 0, 0.1196], ["H", "6c", 0, 0, 0.1967], ["I", "6c", 0, 0, 0.3849]], "relaxed_in": "r²SCAN+rVV10", "starting_structure": "a calculated one from the Alexandria database"}, "values": {"mean_charges_e": {"Ac": 1.54, "H": -0.82, "I": -0.71}, "mean_basin_volumes_Å3": {"Ac": 30.1, "H": 11.1, "I": 48.3}}, "ground_state": {"method": "r²SCAN+rVV10", "program": "our DFT code", "energy_above_hull_meV_per_atom": 0, "magnetic_order": "none"}, "run_times": {"this_property": ["Our DFT code, r²SCAN+rVV10 single point with Bader charges (6 atoms, 578 k-points): 61 s on 4 vCPUs (Intel Xeon)."]}}